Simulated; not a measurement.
{"formula": "Au4In3Sn", "space_group": "Pmm2", "property": "electric field gradients and quadrupole couplings", "method": {"name": "r²SCAN", "program": "dft", "known_error": "These runs use's own PAW data, which differ from the ground state's."}, "notes": ["The gradients are for atoms at rest. Vzz is the tensor's principal value of largest size. A coupling is the size of eQVzz/h, for the isotope's tabulated quadrupole moment Q (Stone, IAEA, INDC(NDS)-0833, 2021). A site's number counts its element's sites in the structure's order.", "Spin–orbit coupling is left out, which can move the gradients at and beside Au, In and Sn. In our tests it moved some heavy elements' by next to nothing, and Bi's in Bi₂Se₃ by over half."], "caution": "Some of these results are doubtful; see the notes after them.", "structure": {"cell": {"a": 3.735, "b": 4.277, "c": 10.633}, "sites": [["Au", "1a", 0, 0, 0], ["Au", "1b", 0, 0.5, 0.1875], ["Au", "1c", 0.5, 0, 0.5039], ["Au", "1d", 0.5, 0.5, 0.6859], ["In", "1a", 0, 0, 0.7353], ["In", "1b", 0, 0.5, 0.4497], ["In", "1c", 0.5, 0, 0.2409], ["Sn", "1d", 0.5, 0.5, 0.949]], "relaxed_in": "r²SCAN", "starting_structure": "a calculated one from the Materials Project"}, "values": {"sites": {"Au1": {"Vzz_1e21_V_per_m2": 11.4, "asymmetry": 0.2, "Vzz_axis": "along a", "isotope": "197Au", "quadrupole_coupling_size_MHz": 151, "highest_NQR_line_MHz": 75.8}, "Au2": {"Vzz_1e21_V_per_m2": 12.0, "asymmetry": 0.39, "Vzz_axis": "along a", "isotope": "197Au", "quadrupole_coupling_size_MHz": 159, "highest_NQR_line_MHz": 81.6}, "Au3": {"Vzz_1e21_V_per_m2": 13.5, "asymmetry": 0.0, "Vzz_axis": "along a", "isotope": "197Au", "quadrupole_coupling_size_MHz": 178, "highest_NQR_line_MHz": 89.2}, "Au4": {"Vzz_1e21_V_per_m2": 13.6, "asymmetry": 0.18, "Vzz_axis": "along a", "isotope": "197Au", "quadrupole_coupling_size_MHz": 179, "highest_NQR_line_MHz": 90.1}, "In1": {"Vzz_1e21_V_per_m2": 2.1, "asymmetry": 0.55, "isotope": "115In", "quadrupole_coupling_size_MHz": 39.2, "highest_NQR_line_MHz": 6.37}, "In2": {"Vzz_1e21_V_per_m2": 3.26, "asymmetry": 0.28, "isotope": "115In", "quadrupole_coupling_size_MHz": 60.8, "highest_NQR_line_MHz": 10.1}, "In3": {"Vzz_1e21_V_per_m2": 2.74, "asymmetry": 0.37, "isotope": "115In", "quadrupole_coupling_size_MHz": 51.1, "highest_NQR_line_MHz": 8.42}, "Sn": {"Vzz_1e21_V_per_m2": 5.04, "asymmetry": 0.95}}}, "ground_state": {"method": "r²SCAN", "program": "dft", "energy_above_hull_meV_per_atom": 20, "magnetic_order": "none"}, "notes_on_the_results": {"notes": ["At Au1, a coarser mesh of k-points changes the gradient by 9%.", "By Löwdin's projections in the DFT code, Au2's d orbitals hold 9.65 electrons, and dxy + dx²−y² − (dxz + dyz)/2 − dz² is −0.01, with z along the axis of Vzz; Au3's d orbitals hold 9.65 electrons, and dxy + dx²−y² − (dxz + dyz)/2 − dz² is −0.02, with z along the axis of Vzz; Au4's d orbitals hold 9.64 electrons, and dxy + dx²−y² − (dxz + dyz)/2 − dz² is −0.02, with z along the axis of Vzz. These counts move charge from anions to cations, so they compare only between sites with like neighbours, and to about 0.03 electron. A positive imbalance makes Vzz more positive, but uneven p orbitals, which aren't counted, often outweigh it.", "The gradient at Au1, Au2, Au3 and Au4 is less sure than the known error says. Those of linear gold(I) were 11 to 38% too small, and those of square-planar gold(III) up to 1.9 mm/s off, most of all where the measured one is near zero.", "At In1, In2, In3 and Sn, a coarser mesh of k-points may change the gradient by up to a quarter, or by 0.04 × 10²¹ V/m² where it is small.", "Where the asymmetry is near 1, Vzz's sign and axis say little."]}, "run_times": {"this_property": ["r²SCAN single point with electric field gradients (8 atoms, 2,340 k-points): 3.1 min on 4 vCPUs (Intel Xeon).", "r²SCAN single point with electric field gradients on a coarser k-mesh as a check (8 atoms, 1,120 k-points): 31 s on 4 vCPUs (AMD EPYC).", "r²SCAN single point (8 atoms, 528 k-points): 53 s on 4 vCPUs (AMD EPYC).", "Together these used 18 vCPU-minutes."]}}